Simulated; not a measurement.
{"formula": "NaAlMo2O8", "space_group": "C2/c", "property": "lattice thermal conductivity", "of": {"temperature_K": 300}, "method": {"name": "the phonons' Boltzmann equation with three-phonon, four-phonon and isotope scattering, and wave-like tunnelling between branches, on forces from r²SCAN", "program": "The DFT code, phono3py 4.13 and FourPhonon 1.3, with our own scripts for the force constants", "known_error": "In our test of r²SCAN near 300 K on 7 crystals with such strongly damped phonons, it was typically a factor of 1.4 from the measured value, and mostly too low."}, "notes": ["The conductivity is a mean over directions, for the perfect lattice as it is at 0 K, whether or not that survives to this temperature.", "The force constants were fitted to the forces in 70 randomly displaced supercells, with Born charges found by perturbation theory with r²SCAN.", "The strongest bonds set the cubic forces' share, which says little of a loosely held atom.", "The carriers' medians are weighted by the heat that each mode carries, and that of the free path needn't be the product of the other two. These medians follow whichever modes still carry the heat, so more scattering can raise them.", "The carriers' speed along a direction is only its part that way, and the figures that name no direction are of the mean.", "Branches are counted from the lowest at each wavevector.", "The phonons' mesh has 270 wavevectors, and a listed mode's share of the heat is that of all its equivalent wavevectors together. The modes nearest Γ also stand for the longer waves that the mesh misses, so their shares, and those of the lowest frequencies, depend on the mesh. The four-phonon rates are sampled at random, so the lifetime and share of a mode that is scattered mostly that way can be far off.", "Tunnelling between branches is in the conductivity, and is left out of the shares of the heat and of the medians.", "An element's sites are numbered in the order in which the structure lists them.", "Wavevectors q are in the reciprocal axes of the conventional cell.", "The remaining notes are on the crystal's structure and ground state.", "In a wide-gap oxide of Ti, V, Nb, Ta, Mo or W, the gap in r²SCAN is typically 0 to 15% below the measured edge of absorption, by our tests."], "caution": "Some of these results are doubtful; see the notes after them.", "structure": {"cell": {"a": 9.636, "b": 5.238, "c": 13.313, "beta": 90.49}, "sites": [["Na", "4e", 0, 0.0755, 0.25], ["Al", "4a", 0, 0, 0], ["Mo", "8f", 0.1736, 0.4655, 0.6189], ["O", "8f", 0.0731, 0.1769, 0.6126], ["O", "8f", 0.0952, 0.3001, 0.0426], ["O", "8f", 0.1518, 0.0903, 0.4202], ["O", "8f", 0.171, 0.4172, 0.2396]], "relaxed_in": "r²SCAN", "starting_structure": "a measured one from the Crystallography Open Database"}, "values": {"conductivity_W_per_m_K": 1.7, "conductivity_by_axis_W_per_m_K": {"a": 2.5, "b": 1.5, "c": 1.1}, "principal_conductivities_W_per_m_K": [1.1, 1.5, 2.6], "isotopically_pure_conductivity_W_per_m_K": 1.7, "conductivity_in_100_nm_grains_W_per_m_K": 1.6, "conductivity_by_axis_within_one_100_nm_grain_W_per_m_K": {"a": 2.3, "b": 1.5, "c": 0.98}, "frequency_below_which_heat_is_carried_in_100_nm_grains_cm-1": {"50%": 79, "90%": 346}, "percent_of_heat_by_the_lowest_three_branches_in_100_nm_grains": 36, "lattice_thermal_diffusivity_mm2_per_s": 0.8, "isochoric_heat_capacity_MJ_per_m3_K": 2.16, "heat_carriers": {"median_free_path_nm": 3.3, "median_speed_km_per_s": 2.2, "median_lifetime_ps": 1.6, "percent_of_heat_capacity_that_carries_half_the_heat": 2.9}, "heat_carriers_along_the_best_direction": {"median_speed_km_per_s": 2.0, "median_lifetime_ps": 1.8, "percent_of_heat_capacity_that_carries_half_the_heat": 1.5}, "heat_carriers_along_the_worst_direction": {"median_speed_km_per_s": 1.4, "median_lifetime_ps": 3.0, "percent_of_heat_capacity_that_carries_half_the_heat": 0.56}, "frequency_below_which_heat_is_carried_cm-1": {"50%": 68, "90%": 338}, "percent_of_heat_by_frequency_cm-1": {"0 to 50": 36, "50 to 100": 27, "100 to 150": 8, "150 to 200": 6, "200 to 250": 4, "250 to 300": 3, "300 to 350": 6, "350 to 400": 3, "400 to 450": 1, "over 450": 5}, "percent_of_heat_by_branch": {"1": 12, "2": 10, "3": 19, "4": 7, "5": 6, "6": 5, "7 to 72": 40}, "modes_that_carry_the_most_heat": [{"branch": 3, "at": "q = (1/5, 0, 0)", "equivalent_wavevectors": 2, "frequency_cm-1": 43, "speed_km_per_s": 5.7, "lifetime_ps": 10.0, "percent_of_heat": 4.2}, {"branch": 2, "at": "q = (0, 0, 1/3)", "equivalent_wavevectors": 2, "frequency_cm-1": 22, "speed_km_per_s": 2.8, "lifetime_ps": 23, "percent_of_heat": 3.0}, {"branch": 3, "at": "q = (0, 0, 1/3)", "equivalent_wavevectors": 2, "frequency_cm-1": 28, "speed_km_per_s": 3.5, "lifetime_ps": 12, "percent_of_heat": 2.5}, {"branch": 4, "at": "q = (1/5, 0, 1/3)", "equivalent_wavevectors": 2, "frequency_cm-1": 47, "speed_km_per_s": 5.3, "lifetime_ps": 5.1, "percent_of_heat": 1.9}, {"branch": 3, "at": "q = (1/5, 1/9, −1/3)", "equivalent_wavevectors": 4, "frequency_cm-1": 37, "speed_km_per_s": 2.8, "lifetime_ps": 9.4, "percent_of_heat": 1.7}, {"branch": 3, "at": "q = (0, 1/9, 0)", "equivalent_wavevectors": 2, "frequency_cm-1": 29, "speed_km_per_s": 3.8, "lifetime_ps": 7.8, "percent_of_heat": 1.5}, {"branch": 1, "at": "q = (1/5, 0, 0)", "equivalent_wavevectors": 2, "frequency_cm-1": 13, "speed_km_per_s": 3.5, "lifetime_ps": 8.6, "percent_of_heat": 1.3}, {"branch": 5, "at": "q = (1/5, 0, −1/3)", "equivalent_wavevectors": 2, "frequency_cm-1": 51, "speed_km_per_s": 4.7, "lifetime_ps": 4.1, "percent_of_heat": 1.2}], "heat_capacity_weighted_anharmonic_linewidth_percent_of_frequency": 4.3, "cubic_forces_at_classical_thermal_displacements_percent_of_harmonic": 14, "four_phonon_percent_of_heat_carrying_phonons_scattering": 24, "tunnelling_percent_of_conductivity": 30}, "ground_state": {"method": "r²SCAN", "program": "dft", "energy_above_hull_meV_per_atom": 0, "magnetic_order": "none"}, "notes_on_the_results": {"notes": ["The direction of the lowest principal value lies 10° from the normal to a and b.", "The conductivity would be 33% higher without four-phonon scattering, and 1% lower in the relaxation-time approximation.", "Our own correction for the longest sound waves, which phono3py's mesh samples poorly, gives 8% of the conductivity.", "The grains' walls are taken to scatter every phonon. The conductivity in grains includes 0.53 W/(m K) of tunnelling, which was calculated again with the walls' scattering added to the modes' widths. The values by axis within one grain include tunnelling.", "Tunnelling isn't calculated again for the mean values without four-phonon scattering and with one isotope of each element, but is held at 0.52 W/(m K).", "By the fitted force constants, the lowest optical mode at Γ is 42 cm⁻¹, moving the atoms mostly along a, with 56% of its kinetic energy on Mo and 35% on O (12% on O3 and 10% on O2); and the lowest mode of the waves that double the cell, at q = (0, 0, 1/2), is 28 cm⁻¹, moving the atoms mostly along a, with 53% of its kinetic energy on Mo and 36% on O (10% on O3). Under 40 cm⁻¹ the fit can be off by tens of cm⁻¹, and can hide a weak instability. A mode can be low because its atoms are heavy, so these shares needn't show which atom is held most loosely.", "At 300 K its phonons are strongly damped. Heat then also shifts their frequencies, which is left out, and can change the value by a third or more.", "A separate calculation of its harmonic spectrum, by frozen waves, found no imaginary mode at its own wavevectors."]}, "run_times": {"this_property": ["Drawing of randomly displaced supercells: 2 s on 4 vCPUs (AMD EPYC).", "r²SCAN single point, 68 runs: from 6 s (72 atoms, 4 k-points) to 29 s (120 atoms, 2×2×2 k-mesh) on 16 vCPUs, summing to 15 min.", "r²SCAN single point, 6 runs (72 atoms, 3 k-points): 15 to 20 s each on 4 vCPUs (AMD EPYC), summing to 1.8 min.", "r²SCAN DFPT permittivity and Born charges with their ground state (24 atoms, 30 k-points, further k-points of its own for the field's response): 13 s on 16 vCPUs (AMD EPYC).", "phono3py and FourPhonon, phonon Boltzmann transport with three-phonon scattering and randomly sampled four-phonon processes, after a fit of force constants to given forces (24 atoms, 270 three-phonon q-points): 9.8 min on 16 vCPUs (AMD EPYC).", "Together these used 6.8 vCPU-hours."]}}